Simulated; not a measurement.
{"formula": "Na2SnGeSe4", "space_group": "Pmn2_1", "property": "relaxed structure and formation energy", "method": {"name": "r²SCAN+rVV10", "program": "dft"}, "notes": ["A learned potential took the relaxation's first steps, and DFT finished it. No distortion of lower symmetry was looked for, except any that an order of spins or orbitals brings, so the crystal may be unstable against one.", "The values with spin–orbit coupling rest on a further run, with no atom moved. All the others leave it out.", "The hull is built from a list of measured and predicted phases of these elements, in the same method. Most of those were relaxed by a learned potential and then loosely by DFT, which in a few left the potential's cell as it was.", "A label such as Se1 counts that element's sites, in the structure's order.", "Our list of phases has no other structure of this formula, so none was compared.", "The gap in r²SCAN+rVV10 is typically 20 to 30% too narrow, by our tests."], "structure": {"cell": {"a": 9.882, "b": 7.423, "c": 6.151}, "sites": [["Na", "4b", 0.2401, 0.1801, 0], ["Sn", "2a", 0, 0.7309, 0.0229], ["Ge", "2a", 0, 0.3561, 0.5677], ["Se", "2a", 0, 0.3817, 0.9545], ["Se", "2a", 0, 0.6641, 0.4585], ["Se", "4b", 0.2023, 0.2038, 0.4799]], "relaxed_in": "r²SCAN+rVV10", "before_relaxation": {"source": "a calculated one from the Alexandria database", "space_group": "Pmn2_1", "cell": {"a": 9.915, "b": 7.738, "c": 6.323}, "sites": [["Na", "4b", 0.2476, 0.1782, 0], ["Sn", "2a", 0, 0.7042, 0.0157], ["Ge", "2a", 0, 0.3443, 0.5585], ["Se", "2a", 0, 0.3651, 0.9408], ["Se", "2a", 0, 0.6438, 0.4466], ["Se", "4b", 0.2083, 0.2024, 0.4736]]}}, "values": {"formation_energy_eV_per_atom": -0.742, "energy_above_hull_meV_per_atom": 56, "cohesive_energy_eV_per_atom": 3.32, "band_gap_eV": 1.46, "gap_is_direct": false, "least_direct_gap_eV": 1.56, "density_g_per_cm3": 4.07, "volume_Å3_per_atom": 28.2, "magnetic_order": "none", "formation_energy_with_spin_orbit_eV_per_atom": -0.739, "band_gap_with_spin_orbit_eV": 1.41, "least_direct_gap_with_spin_orbit_eV": 1.51, "dimensions_of_bonding": 3, "is_polar": true, "nearest_neighbours_Å": {"Ge–Se": 2.36, "Sn–Se": 2.63, "Na–Se": 2.82}, "neighbours": {"Na": "5 Se at 2.82 to 3.23 Å", "Sn": "4 Se (1 at 2.63, 1 at 2.72 and 2 at 2.99 Å) [SnSe₄, with angles of 89, 97, 98 and 159°; 1 more Se at 3.51 Å]", "Ge": "4 Se (2 at 2.36, 1 at 2.38 and 1 at 2.39 Å) [GeSe₄ tetrahedron, angles 102 to 116°]", "Se1": "1 Ge at 2.39 Å, 1 Sn at 2.63 Å and 2 Na at 2.82 Å", "Se2": "1 Ge at 2.38 Å, 1 Sn at 2.72 Å and 2 Na at 2.83 Å", "Se3": "1 Ge at 2.36 Å, 3 Na (1 at 2.91, 1 at 2.98 and 1 at 3.23 Å) and 1 Sn at 2.99 Å"}, "shortest_distances_of_other_pairs_Å": {"Na–Ge": 3.8, "Sn–Ge": 3.95, "Na–Sn": 3.96}, "lowest_mixture_of_other_formulas": [{"formula": "Na4Ge2Se5", "space_group": "P-1", "share_of_atoms": 0.688, "formation_energy_eV_per_atom": -0.953, "structure_is_from": "the Materials Project"}, {"formula": "SnSe2", "space_group": "P-3m1", "share_of_atoms": 0.188, "formation_energy_eV_per_atom": -0.443, "structure_is_from": "the Materials Project"}, {"formula": "SnSe", "space_group": "Pnma", "share_of_atoms": 0.125, "formation_energy_eV_per_atom": -0.478, "structure_is_from": "the Materials Project"}], "energy_above_that_mixture_meV_per_atom": 56}, "notes_on_the_results": {"notes": ["Through its 5 Se, Na shares edges with 2 Na, 1 Sn and 1 Ge, and corners with 4 Na (Na–Se–Na 115 to 165°), 3 Sn and 3 Ge. Through its 4 Se, Sn shares edges with 2 Na, and corners with 6 Na and 4 Ge. Through its 4 Se, Ge shares edges with 2 Na, and corners with 6 Na and 4 Sn.", "The formation energy is relative to bcc Na, grey Sn, diamond Ge and trigonal Se.", "No moments survive from a start with parallel spins.", "The band gap is indirect, from the zone-boundary point k = (0.5, 0.5, 0.5) to a point near k = (0.5, 0.13, 0.37). The least direct gap lies at a point near k = (0.5, 0.29, 0.3). Here k is in the reciprocal axes of the conventional cell."], "on_the_method": {"known_error": "On compounds with a large volume per atom in our tests, it missed measured formation enthalpies by 0.06 eV per atom and volumes by 1.7% on average. Its competing phases and elements may have used any of our builds. Put on one zero, their energies agreed within 0.13 meV per atom in nine of ten, but about one magnetic run in fifty ended in another state."}}, "run_times": {"relaxation_and_ground_state": ["The learned potential PET-MAD, first guess at the structure, which DFT may not use (16 atoms): 17 s on 4 vCPUs (AMD EPYC).", "r²SCAN+rVV10 single point, 2 runs (16 atoms): 30 s (24 k-points, spin-polarised) and 36 s (18 k-points) on 4 vCPUs (Intel Xeon).", "r²SCAN+rVV10 single point (16 atoms, 90 k-points): 24 s on 16 vCPUs (Intel Xeon).", "r²SCAN+rVV10 relaxation (16 atoms, 24 k-points, 9 steps): 25 s on 16 vCPUs (Intel Xeon).", "r²SCAN+rVV10 single point with band energies, 2 runs (16 atoms, 24 k-points): 20 s (bands at 58 k-points) and 26 s (bands at 39 k-points) on 16 vCPUs (Intel Xeon).", "r²SCAN+rVV10+SOC single point with band energies (16 atoms, 18 k-points, bands at 15 k-points): 72 s on 16 vCPUs (Intel Xeon).", "Together these used 50 vCPU-minutes."]}}